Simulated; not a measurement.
{"formula": "MgGa2O4", "space_group": "Imma", "property": "point defect", "of": {"defect": "Ce on Mg's site"}, "method": {"name": "r²SCAN supercell at one k-point, searched from several starting structures in PBEsol, relaxed in VASP, given its energies by single points in our DFT code, corrected for its size, and set against HSE06's band edges", "program": "VASP 6.6.1 for the supercells' structures, with our DFT code for their energies, our DFT code for the band edges and the permittivity, and pydefect 0.10.1 for the correction", "known_error": "Levels of a 4f shell weren't checked against measurement, but in r²SCAN Eu's lay 1.1 and 2.9 eV nearer the valence band, in two crystals, than an empirical model of spectra puts them; formation energies were 0.5 eV off for Schottky and Frenkel pairs, nearly all in halides, and a like calculation of neutral oxygen vacancies was 0.8 eV off. All those tests but the oxygen vacancies' had VASP's energies for the supercells, and not our DFT code's. The cells weren't relaxed again in our DFT code, which would usually change the energies only slightly. A capture's relaxation and emission peak are more sensitive to that."}, "notes": ["Those differ slightly, which adds to the error of any difference between the runs, and can by itself fail a check.", "Charges from +2 to 0 were calculated, in a supercell of 84 atoms whose images lie 10.1 Å apart. There, at one mean-value k-point, away from Γ, VASP relaxed ten defect structures with PBEsol, and then, with r²SCAN, the best at each charge that the defect held. A relaxation stops, often at its first step in the second functional, once it is predicted to gain under 4 meV more in the first or 8 meV in the second, and that gain is counted. One that runs out of steps may have up to 50 meV left. The size correction (after Kumagai and Oba) uses a static permittivity of 9.1 to 10.5 by axis.", "Where Ce has a partly filled d or f shell, its levels are less sure, since r²SCAN misplaces such a shell. Spin–orbit coupling is left out, though it is strong in the f shell of Ce.", "The remaining notes are on the crystal's structure and ground state.", "The gap in r²SCAN is typically 20 to 30% too narrow, by our tests."], "caution": "Some of these results are doubtful; see the notes after them.", "structure": {"cell": {"a": 5.814, "b": 5.898, "c": 8.241}, "sites": [["Mg", "4c", 0.25, 0.25, 0.25], ["Ga", "4a", 0, 0, 0], ["Ga", "4e", 0, 0.25, 0.6347], ["O", "8h", 0, 0.009, 0.2375], ["O", "8i", 0.2359, 0.25, 0.0003]], "relaxed_in": "r²SCAN", "starting_structure": "a calculated one from the Materials Project"}, "values": {"host_band_gap_eV": 4.55, "stable_charges": [2, 1, 0], "further_charges_may_be_stable": true, "transition_levels": [{"charges": "+2/+1", "above_valence_band_eV": 3.35, "below_conduction_band_eV": 1.2}, {"charges": "+1/0", "above_valence_band_eV": null, "below_conduction_band_eV": null}], "formation_energy_with_fermi_level_at_valence_band_top_eV": {"+2": -3.41, "+1": -0.06, "0": null}, "formation_energy_with_fermi_level_in_mid_gap_eV": 1.14, "growth_for_these_energies": {"favours_the_defect": "most", "chemical_potentials_from_elements_at_0_K_eV": {"Ce": -4.46, "Mg": -2.91}, "in_equilibrium_with": ["solid Ga₂O₃ from the Materials Project", "solid Ce₁₁O₂₀ from the Materials Project", "solid GaO from our own calculations"]}, "unpaired_electrons": {"+2": 0, "+1": 1}, "capture_of_a_carrier": {"charge_before": 1, "captures": "hole", "zero_phonon_line_eV": 3.34, "relaxation_energy_eV": 0.9, "mean_phonon_energy_meV": 74, "huang_rhys_factor": 12.2, "classical_barrier_to_nonradiative_capture_eV": 1.66, "emission_peak_if_radiative_eV": 2.44, "emission_width_at_300_K_eV": 0.64}}, "ground_state": {"method": "r²SCAN", "program": "our DFT code", "energy_above_hull_meV_per_atom": 6, "magnetic_order": "none"}, "notes_on_the_results": {"notes": ["Aligned by the mean electrostatic potential, HSE06's valence-band top lies 0.83 eV below r²SCAN's, and its conduction-band bottom 0.28 eV above r²SCAN's, whose gap is 3.44 eV with the supercell's settings. Unless it is said below, a deep level stays put while those edges move, so its depth changes by that edge's shift.", "The formation energies and levels are from single points in our DFT code with r²SCAN, at the same k-point, on the structures that VASP relaxed: the perfect cell's and the defect's at charges of +2 and +1. The elements' energies are our DFT code's too, as the chemical potentials are. The structures, the spins, the orbitals that decide which states count, the band masses and the relaxation that follows a capture are VASP's. So are r²SCAN's own gap and band edges above, and the energy by which the perfect crystal traps a carrier, which therefore compares only roughly with the energies here.", "The level (+1/0) isn't given: a further electron may well be held like the one before it, but this method can't show how deeply. It isn't known whether the defect can turn negative.", "At a charge of +2, it has 6 O at 2.19 Å, where Mg had 6 O at 2.04 Å. At a charge of +1, with one unpaired electron and 95% of the atoms' spin on one Ce, it has 6 O at 2.27 Å, where Mg had 6 O at 2.04 Å.", "At a charge of +1 the defect can capture a hole from the valence-band top, which frees 3.34 eV. The atoms then move, by 1.1 amu^½ Å in mass-weighted distance, and give 0.90 eV to phonons, so the emission peaks at 2.44 eV. Of that relaxation, 0.38 eV is the correction for the cell's size, mostly for the ions' polarisation beyond it. The motion and its forces are only those within the cell. By the forces that set off that motion, the phonons' mean energy is 74 meV, and so the Huang–Rhys factor is 12. That makes the band 0.61 eV wide at half its height in the cold, and 0.64 eV at 300 K. The two states' parabolas cross 1.7 eV up, which is the classical barrier to capture without light. Any error in HSE06's gap passes into these energies. Stiff modes rule the phonons' mean energy, so the Huang–Rhys factor is a lower bound. This isn't the light of a transition within Ce's own d or f shells, which wasn't calculated. The hole is taken from its band's edge, though by this method it first traps itself in this crystal, by 0.63 eV, which would lower the zero-phonon line by as much. In our tests in GaN, this method's emission peaks were 0.15 to 0.9 eV too low.", "These numbers aren't settled, and are only for information. With the Fermi level at the valence-band top, the formation energy came out at 4.45 eV or less at a charge of 0. A bound isn't a run's energy, but that of the next charge with a weakly bound carrier added.", "O₂ is taken as no richer than at 1000 K and 1 bar, and all else is at 0 K. With the Fermi level less than 1.70 eV above the valence-band top its energy is below zero, so it would form until it had pushed the Fermi level back.", "Only the nearest neighbours are listed, so longer bonds may be left out. HSE06 often makes so wide a gap too narrow, by a few tenths of an eV or, in the widest, by over 2 eV, so levels may lie further from one edge or both than is given, and one just inside the true gap may be missed. The edges' error also passes into the formation energies of charged states, and of those with a shallow or localised carrier.", "The remaining notes are on the crystal's structure and ground state.", "The crystal lies 6 meV per atom above another structure of this formula, one from OQMD in space group P4_122."]}, "run_times": {"this_property": ["Our DFT code, r²SCAN single point (14 atoms, 4×4×4 k-mesh): 5 s on 4 vCPUs (Intel Xeon 6975P-C).", "Our DFT code, HSE06 single point with band energies (14 atoms, 48 k-points, bands at 1 k-point): 23 s on 16 vCPUs (AMD EPYC).", "Our DFT code, r²SCAN single point with band energies (14 atoms, 5×5×5 k-mesh, bands at 4 k-points): 8 s on 4 vCPUs (AMD EPYC).", "Our DFT code, r²SCAN DFPT Γ-point phonons, permittivity and Born charges with their ground state (14 atoms, 4×4×4 k-mesh, further k-points of its own for the field's response): 25 s on 16 vCPUs (AMD EPYC).", "pydefect, finite-size charge corrections, 9 runs: 2 to 4 s each on 4 vCPUs (AMD EPYC), summing to 20 s.", "Our DFT code, r²SCAN single point, 3 runs (84 atoms, 1 k-point): from 48 s to 3.5 min (spin-polarised, charged cell) on 4 vCPUs (Intel Xeon), summing to 5.3 min.", "Its runs, timed or not, include those on the perfect crystal, and any on an element, but not those behind its hull of competing phases."]}}